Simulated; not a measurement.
{"formula": "CuCl", "space_group": "F-43m", "property": "the elastic constants, and the bulk, shear and Young's moduli, in a hybrid", "method": {"name": "small strains in a hybrid, starting from the crystal as relaxed in r²SCAN0", "program": "dft", "run_in": "r²SCAN0", "as_run": ["The DFT code strained the relaxed crystal in r²SCAN0. Its stresses are corrected for a coarse k-mesh by runs of r²SCAN."], "in_general": "The crystal is strained slightly along each independent direction, in the hybrid that relaxed it and its own magnetic order. Each cell's atoms are relaxed on a coarse k-mesh, and r²SCAN's change of stress on a fine one corrects for that, except in a magnetic or correlated insulator, or where a strain nearly closes r²SCAN's gap. The moduli are Hill's means at 0 K. The DFT code relaxes the crystal and each strained cell's atoms, and gives the stresses. Our own scripts combine them and fit the constants."}, "notes": ["The DFT code strained the relaxed crystal in r²SCAN0. Its stresses are corrected for a coarse k-mesh by runs of r²SCAN."], "values": {"bulk_modulus_in_GPa": 52, "shear_modulus_in_GPa": 10, "Young's_modulus_in_GPa": 28}, "structure": {"cell": {"a": 5.402}, "sites": [["Cu", "4a", 0, 0, 0], ["Cl", "4c", 0.25, 0.25, 0.25]], "relaxed_in": "r²SCAN0", "starting_structure": "a measured one from the Crystallography Open Database"}, "notes_on_the_results": {"notes": ["Elastic constants in GPa (atoms relaxed under strains of about 1%): C₁₁ = 58.8, C₁₂ = 48.1, C₄₄ = 14.7.", "A polycrystal, by Hill's mean: bulk modulus 51.7 GPa, shear modulus 9.8 GPa, Young's modulus 27.7 GPa, Poisson's ratio 0.41.", "Held at the hybrid's lattice and not its own, and with its atoms relaxed, r²SCAN gives a bulk modulus of 50.0 GPa and a shear modulus of 10.5 GPa."]}, "run_times": {"this_calculation": ["r²SCAN relaxation in a fixed cell for the elastic constants, 3 runs (2 atoms, 11×11×11 k-mesh): from 2 s (1 step) to 21 s (3 steps) on 4 vCPUs, summing to 35 s.", "r²SCAN0 relaxation in a fixed cell for the elastic constants, 2 runs (2 atoms, 6×6×6 k-mesh, 3 steps): 24 to 43 s each on 16 vCPUs (AMD EPYC).", "r²SCAN single point for the elastic constants, 4 runs (2 atoms): from 1 s (6×6×6 k-mesh) to 4 s (11×11×11 k-mesh) on 4 vCPUs (AMD EPYC), summing to 10 s.", "Together these used 21 vCPU-minutes."]}}